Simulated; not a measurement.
{"formula": "BaUO2(PO4)F", "space_group": "P2_1/c", "property": "Bader charges", "method": {"name": "r²SCAN, with Bader's analysis of the density", "program": "our DFT code", "known_error": "In our tests on over 100 crystals, our DFT code's and VASP's mean charges of an element differed by 0.01 e in the median, and by about 0.3 e at most, in perchlorates, where our DFT code's match a calculation with all the electrons."}, "notes": ["Sites are numbered by element in the order of the structure's list, and are given only where an element's atoms differ by 0.05 e or more.", "A Bader charge is not an oxidation state: in a salt it's usually smaller, and in an alloy it also counts how the atoms share the space.", "Our own script averages the atoms' charges, and gives any maximum of the density on a bond between two like atoms of a non-metal or metalloid to those atoms.", "The values leave out spin–orbit coupling.", "The remaining notes are on the crystal's structure and ground state.", "Where empty 5f levels set the gap, that in r²SCAN can be far narrower than a hybrid functional's, and we haven't tested it against measurement.", "With spin–orbit coupling a gap in r²SCAN is usually too narrow, so it needn't be nearer the real one than the gap without."], "caution": "The crystal's structure or ground state is in some doubt; see the notes after the results.", "values": {"mean_charges_e": {"Ba": 1.73, "U": 3.14, "P": 3.87, "O": -1.33, "F": -0.77}, "charges_of_unlike_sites_e": {"O1": -1.57, "O2": -1.52, "O3": -1.5, "O4": -1.51, "O5": -0.94, "O6": -0.93}, "mean_basin_volumes_Å3": {"Ba": 25.1, "U": 14.4, "P": 2.8, "O": 15.9, "F": 13.7}}, "structure": {"cell": {"a": 6.679, "b": 8.315, "c": 10.913, "beta": 92.6}, "sites": [["Ba", "4e", 0.1678, 0.2299, 0.4917], ["U", "4e", 0.393, 0.6153, 0.2634], ["P", "4e", 0.0908, 0.5378, 0.7338], ["O", "4e", 0.0464, 0.5371, 0.8686], ["O", "4e", 0.0942, 0.5139, 0.3484], ["O", "4e", 0.1483, 0.7075, 0.6893], ["O", "4e", 0.2607, 0.0829, 0.208], ["O", "4e", 0.3867, 0.5264, 0.1139], ["O", "4e", 0.4225, 0.706, 0.4116], ["F", "4e", 0.4424, 0.1586, 0.8225]], "relaxed_in": "r²SCAN", "starting_structure": "a measured one from the Crystallography Open Database"}, "ground_state": {"method": "r²SCAN", "program": "our DFT code", "energy_above_hull_meV_per_atom": 0, "magnetic_order": "none"}, "notes_on_the_results": {"notes": ["The remaining notes are on the crystal's structure and ground state.", "The ground state's band edges weren't searched for again with spin–orbit coupling, so its gap with that may be too wide."]}, "run_times": {"this_property": ["Our DFT code, r²SCAN single point with Bader charges (40 atoms, 72 k-points): 55 s on 16 vCPUs (AMD EPYC)."]}}